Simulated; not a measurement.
{"material": "amorphous SiO₂/largely crystalline HfO₂ with an oxide layer of 50% Ga and 50% V", "family": "dipole layers between amorphous silica and largely crystalline hafnia", "design": {"dopant": "V", "codopant": "Ga", "share": 50}, "added_cations_1e14_per_cm2": {"Ga": 3.63, "V": 3.63}, "method": "Learned potentials made this structure. NEP89 quenched the two films, and PET-MAD relaxed them, and then, with every mass set to 25 u, melted the middle of the stack at 5000 K, held it at 3200 K for 4.5 ps, cooled it to 1400 K in 9 ps and then to 100 K, and relaxed it. r²SCAN at 500 eV (PAW, Γ point, dipole correction) then relaxed it for up to 12 steps, towards 0.12 eV/Å. Atoms tagged 0 stayed where the potentials put them, and those tagged 2 moved as one body. The undoped stacks' and crystalline oxides' values were calculated beforehand in the DFT code, with the same PAW files. A threshold shift is the vacuum step of a blank, which is the same stack with a layer of HfO₂, less this stack's.", "check_against_measurements": "This method missed its check: for six elements, differences between mean shifts were 0.32 V off, where 0.25 was allowed and predicting no change gives 0.44. That supports a large change's direction, and not its size. The other quantities are unchecked. No measured shift was compared for Ga. No measured shift was compared for V.", "limits": "There is no silicon channel, gate metal or fixed charge, and the layer was put at the interface by hand. The potentials have no explicit long-range electrostatics. PET-MAD's energies favour large dipoles more than r²SCAN's do, so it probably exaggerates differences between layers. The slab's free faces can set its gap. The melt's height is fixed by an assumed volume for each oxide, which the added thickness mostly repeats.", "note": "This is one small glass. Its step scatters from glass to glass by 0.6 to 1.2 V, depending on the layer, so only the mean of many is a prediction. A state's shares are as the DFT code divides it among the atoms, and another division would give other shares.", "zero_of_the_shifts": "The blank only adds HfO₂ to HfO₂, which should shift nothing, yet its vacuum step lies 0.26 ± 0.05 V from that of the stack with no layer, for an unknown cause. So the zero of these shifts is unsure by about that much, and those from the blank were mostly more negative than the measured ones. This layer's mean shift is negative from the blank and positive from the stack with no layer, so the calculation doesn't show which way it moves a threshold.", "threshold_shift_of_all_cells_V": {"mean": -0.063, "standard_error": 0.073, "cells": 124, "mean_from_the_stack_with_no_layer": 0.216}, "r2SCAN": {"vacuum_step_hafnia_less_silica_eV": -1.355, "slab_gap_eV": 2.038, "highest_filled_state_shares": {"O": 0.95, "Si": 0.01, "Hf": 0.02, "V": 0.0, "Ga": 0.01}, "lowest_empty_state_shares": {"O": 0.27, "Si": 0.0, "Hf": 0.04, "V": 0.69, "Ga": 0.0}, "threshold_shift_V": -0.289, "largest_force_left_eV_per_angstrom": 0.101, "dopants": {"Ga": {"effective_coordination_number": 3.95, "oxygen_bond_angstrom": 1.859, "share_of_its_oxygens_on_Si": 0.19, "share_of_its_oxygens_on_Hf": 0.69}, "V": {"effective_coordination_number": 3.99, "oxygen_bond_angstrom": 1.719, "share_of_its_oxygens_on_Si": 0.18, "share_of_its_oxygens_on_Hf": 0.71}}, "Si_O_Si_bridges": 43, "oxygens_on_one_Si": 9, "O_O_bonds": 0}, "structure_from_the_learned_potentials": {"cell_angstrom": [10.5, 10.5, 29.0], "elements": "O Si Si O O Si Si O O Si O O Si O O O O O Si O O O O O O O O O Si O O Si O O O Si Si O O O Si O O O Si O O Si O O Si Si Si O Si O O O O Si O O Si Si Si O Si Si O O O O O O Hf O Hf Hf O O O O Hf Hf O Hf O O O O O O Hf Hf O O Hf Hf O O Hf O O Hf Hf O O O O Hf Hf O O Hf O O Hf O O O O O Hf O O Hf O Hf O Hf O O O O Hf O O O Hf O O O O Hf O O O V O O O O Ga O O O O O Ga O O O V V Ga O V Ga", "tags": "011101000001011010001111010101010000000011110111101000111001010111011001112211222121221112221211221122122221111211211122121212111222221211221121111111111111111111111111", "positions_angstrom": [[0.079, 10.281, 7.486], [7.456, 3.258, 12.151], [7.192, 6.031, 11.519], [1.187, 3.502, 9.591], [1.404, 2.57, 7.283], [5.848, 3.737, 8.422], [5.028, 10.358, 6.851], [2.867, 2.865, 5.172], [10.083, 4.404, 7.506], [9.795, 4.608, 5.895], [2.537, 8.238, 8.255], [7.699, 4.535, 11.141], [1.362, 2.436, 5.661], [9.185, 8.412, 11.465], [4.785, 0.53, 10.877], [9.0, 10.304, 5.327], [7.51, 7.022, 10.257], [5.268, 10.115, 8.43], [1.043, 3.939, 8.082], [8.203, 4.44, 5.544], [8.775, 9.089, 8.944], [5.534, 5.939, 11.517], [0.648, 2.372, 11.75], [0.794, 9.023, 10.063], [4.459, 1.349, 6.547], [10.377, 0.043, 12.102], [0.972, 0.906, 5.271], [4.684, 8.426, 10.231], [0.024, 10.211, 5.849], [1.125, 6.546, 9.918], [4.045, 9.175, 6.318], [4.825, 2.144, 10.894], [6.815, 3.069, 7.327], [0.403, 8.743, 5.328], [2.076, 5.134, 7.688], [9.358, 0.05, 8.539], [3.682, 5.298, 7.91], [0.218, 3.483, 5.134], [10.279, 6.094, 5.445], [7.656, 1.917, 5.208], [2.372, 5.887, 10.698], [2.799, 7.472, 14.852], [7.522, 6.682, 12.967], [3.284, 2.587, 11.106], [0.621, 7.326, 6.068], [3.472, 5.443, 9.589], [5.927, 2.689, 11.939], [5.432, 9.849, 10.007], [6.935, 9.634, 10.565], [2.228, 7.192, 5.857], [0.164, 9.026, 11.604], [4.264, 2.882, 6.018], [7.805, 0.562, 6.073], [8.265, 0.832, 7.618], [9.92, 1.394, 11.348], [5.348, 2.593, 9.411], [5.732, 5.242, 8.664], [6.435, 10.212, 6.068], [4.238, 3.925, 7.276], [1.756, 8.524, 14.123], [4.31, 6.599, 7.156], [1.004, 8.201, 12.693], [3.308, 7.849, 6.866], [1.8, 3.23, 11.063], [1.114, 7.858, 8.948], [9.763, 1.019, 9.763], [7.058, 3.302, 5.756], [8.092, 8.52, 10.302], [4.61, 1.412, 15.322], [5.545, 3.432, 5.139], [0.199, 7.421, 7.652], [8.528, 2.076, 11.81], [10.004, 7.199, 20.098], [5.347, 3.293, 17.732], [4.186, 3.757, 22.34], [0.304, 3.76, 23.814], [5.76, 9.088, 19.733], [3.036, 10.262, 18.575], [5.601, 5.512, 21.857], [3.071, 5.506, 22.052], [2.745, 0.255, 23.863], [7.636, 3.944, 13.58], [6.849, 2.006, 23.44], [0.348, 5.291, 19.717], [8.323, 5.507, 22.052], [6.85, 9.005, 23.441], [2.838, 9.662, 16.5], [4.529, 4.024, 15.572], [0.964, 3.107, 18.899], [7.995, 7.255, 23.864], [5.554, 3.76, 23.812], [5.598, 2.01, 21.855], [6.854, 7.842, 14.461], [1.6, 9.004, 23.442], [9.69, 0.297, 20.118], [7.129, 5.736, 18.325], [1.6, 5.506, 23.443], [4.187, 7.257, 22.342], [7.997, 7.35, 16.072], [2.372, 2.688, 16.31], [1.6, 2.006, 23.44], [0.304, 0.259, 23.814], [9.477, 3.949, 20.246], [9.437, 3.757, 22.34], [9.436, 7.258, 22.341], [0.303, 7.261, 23.816], [0.349, 2.01, 21.857], [5.219, 9.059, 15.33], [1.791, 0.173, 20.226], [8.399, 0.158, 18.448], [5.918, 4.995, 16.708], [3.072, 9.006, 22.052], [1.947, 8.474, 18.692], [8.261, 3.897, 18.534], [7.995, 0.255, 23.863], [6.651, 0.481, 19.301], [8.535, 7.179, 17.895], [7.636, 10.359, 16.627], [2.745, 7.253, 23.865], [3.072, 2.008, 22.051], [7.548, 8.587, 19.026], [8.322, 9.007, 22.052], [5.315, 2.155, 19.515], [2.746, 3.756, 23.866], [4.244, 3.99, 20.112], [9.436, 0.257, 22.339], [4.401, 0.161, 20.207], [4.047, 7.787, 16.362], [4.638, 8.896, 18.145], [4.185, 0.257, 22.339], [5.553, 0.261, 23.813], [0.351, 5.511, 21.858], [8.322, 2.008, 22.05], [5.553, 7.26, 23.816], [0.451, 9.039, 19.74], [0.35, 9.01, 21.856], [1.136, 0.526, 17.863], [10.191, 3.442, 15.61], [6.85, 5.506, 23.442], [5.6, 9.01, 21.857], [5.517, 6.599, 15.549], [7.634, 4.006, 16.49], [7.996, 3.756, 23.865], [0.5, 2.324, 16.958], [4.504, 7.176, 20.204], [6.972, 3.158, 19.722], [2.293, 5.746, 19.421], [8.537, 0.175, 15.217], [9.752, 5.491, 18.073], [9.055, 2.044, 17.981], [5.278, 8.21, 12.912], [3.007, 6.948, 11.774], [8.516, 3.373, 15.014], [10.176, 0.596, 15.811], [9.828, 9.029, 17.932], [0.526, 8.618, 15.184], [2.62, 9.879, 13.777], [4.328, 5.995, 17.824], [0.762, 9.656, 16.614], [7.958, 1.606, 14.643], [8.082, 9.436, 14.133], [1.915, 4.705, 11.695], [3.956, 5.663, 19.48], [4.072, 2.607, 16.416], [3.872, 10.303, 14.988], [3.919, 1.495, 18.052], [4.651, 7.404, 11.637], [0.706, 1.643, 19.994]]}, "structure_after_r2SCAN": {"cell_angstrom": [10.5, 10.5, 29.0], "elements": "O Si Si O O Si Si O O Si O O Si O O O O O Si O O O O O O O O O Si O O Si O O O Si Si O O O Si O O O Si O O Si O O Si Si Si O Si O O O O Si O O Si Si Si O Si Si O O O O O O Hf O Hf Hf O O O O Hf Hf O Hf O O O O O O Hf Hf O O Hf Hf O O Hf O O Hf Hf O O O O Hf Hf O O Hf O O Hf O O O O O Hf O O Hf O Hf O Hf O O O O Hf O O O Hf O O O O Hf O O O V O O O O Ga O O O O O Ga O O O V V Ga O V Ga", "tags": "011101000001011010001111010101010000000011110111101000111001010111011001112211222121221112221211221122122221111211211122121212111222221211221121111111111111111111111111", "positions_angstrom": [[0.079, 10.281, 7.486], [7.437, 3.182, 12.122], [7.152, 5.952, 11.44], [1.157, 3.49, 9.591], [1.404, 2.57, 7.283], [5.826, 3.726, 8.408], [5.028, 10.358, 6.851], [2.867, 2.865, 5.172], [10.083, 4.404, 7.506], [9.795, 4.608, 5.895], [2.537, 8.238, 8.255], [7.666, 4.45, 11.098], [1.362, 2.436, 5.661], [9.119, 8.366, 11.427], [4.738, 0.493, 10.855], [9.0, 10.304, 5.327], [7.491, 6.964, 10.2], [5.268, 10.115, 8.43], [1.043, 3.939, 8.082], [8.203, 4.44, 5.544], [8.749, 9.087, 8.921], [5.493, 5.877, 11.424], [0.665, 2.291, 11.75], [0.769, 8.976, 10.068], [4.459, 1.349, 6.547], [10.35, -0.043, 12.112], [0.972, 0.906, 5.271], [4.624, 8.396, 10.209], [0.024, 10.211, 5.849], [1.112, 6.504, 9.895], [4.045, 9.175, 6.318], [4.803, 2.107, 10.858], [6.815, 3.069, 7.327], [0.403, 8.743, 5.328], [2.076, 5.134, 7.688], [9.358, 0.05, 8.539], [3.682, 5.298, 7.91], [0.218, 3.483, 5.134], [10.279, 6.094, 5.445], [7.656, 1.917, 5.208], [2.342, 5.837, 10.692], [2.689, 7.159, 14.768], [7.459, 6.54, 12.914], [3.271, 2.568, 11.064], [0.621, 7.326, 6.068], [3.458, 5.411, 9.593], [5.914, 2.614, 11.908], [5.391, 9.809, 9.996], [6.887, 9.57, 10.547], [2.228, 7.192, 5.857], [0.107, 8.936, 11.592], [4.264, 2.882, 6.018], [7.805, 0.562, 6.073], [8.265, 0.832, 7.618], [9.927, 1.324, 11.361], [5.333, 2.573, 9.386], [5.726, 5.23, 8.665], [6.435, 10.212, 6.068], [4.238, 3.925, 7.276], [1.63, 8.22, 14.083], [4.31, 6.599, 7.156], [0.87, 8.001, 12.642], [3.308, 7.849, 6.866], [1.781, 3.189, 11.053], [1.117, 7.832, 8.946], [9.783, 0.984, 9.772], [7.058, 3.302, 5.756], [8.05, 8.476, 10.251], [4.496, 1.065, 15.286], [5.545, 3.432, 5.139], [0.199, 7.421, 7.652], [8.536, 2.018, 11.798], [9.782, 6.854, 20.047], [5.068, 3.003, 17.692], [3.972, 3.405, 22.295], [0.09, 3.408, 23.77], [5.572, 8.76, 19.693], [2.858, 9.896, 18.52], [5.388, 5.16, 21.812], [2.858, 5.155, 22.007], [2.532, -0.096, 23.818], [7.594, 3.83, 13.569], [6.636, 1.654, 23.396], [0.15, 4.947, 19.677], [8.11, 5.155, 22.007], [6.637, 8.653, 23.396], [2.704, 9.291, 16.46], [4.401, 3.671, 15.465], [0.788, 2.749, 18.864], [7.782, 6.903, 23.819], [5.341, 3.408, 23.767], [5.385, 1.658, 21.81], [6.745, 7.572, 14.47], [1.387, 8.652, 23.397], [9.475, -0.049, 20.071], [6.957, 5.379, 18.252], [1.387, 5.154, 23.398], [3.974, 6.905, 22.296], [7.886, 7.061, 16.053], [2.222, 2.348, 16.257], [1.387, 1.654, 23.395], [0.091, -0.092, 23.769], [9.282, 3.6, 20.198], [9.224, 3.405, 22.295], [9.223, 6.906, 22.296], [0.09, 6.909, 23.772], [0.136, 1.658, 21.812], [5.112, 8.739, 15.345], [1.586, -0.162, 20.159], [8.195, -0.178, 18.385], [5.74, 4.645, 16.633], [2.859, 8.654, 22.007], [1.75, 8.116, 18.677], [8.094, 3.54, 18.472], [7.782, -0.097, 23.818], [6.437, 0.122, 19.224], [8.356, 6.83, 17.887], [7.463, 10.103, 16.542], [2.532, 6.902, 23.82], [2.858, 1.656, 22.006], [7.358, 8.255, 18.987], [8.109, 8.655, 22.007], [5.106, 1.802, 19.445], [2.533, 3.404, 23.821], [4.05, 3.64, 20.07], [9.222, -0.094, 22.294], [4.192, -0.197, 20.162], [3.913, 7.442, 16.309], [4.456, 8.503, 18.123], [3.972, -0.095, 22.294], [5.34, -0.091, 23.768], [0.138, 5.159, 21.813], [8.109, 1.656, 22.006], [5.34, 6.908, 23.771], [0.248, 8.697, 19.693], [0.137, 8.658, 21.811], [0.974, 0.157, 17.775], [10.041, 3.118, 15.611], [6.637, 5.154, 23.397], [5.387, 8.658, 21.812], [5.402, 6.27, 15.486], [7.429, 3.6, 16.453], [7.783, 3.404, 23.82], [0.357, 1.977, 16.924], [4.273, 6.795, 20.156], [6.783, 2.757, 19.598], [2.096, 5.359, 19.339], [8.366, -0.07, 15.13], [9.584, 5.151, 18.031], [8.907, 1.688, 17.933], [5.243, 8.12, 12.877], [2.97, 6.907, 11.763], [8.386, 3.09, 14.977], [10.017, 0.276, 15.708], [9.635, 8.709, 17.88], [0.394, 8.247, 15.141], [2.471, 9.597, 13.775], [4.149, 5.657, 17.759], [0.557, 9.312, 16.544], [7.798, 1.355, 14.508], [7.977, 9.163, 14.078], [1.887, 4.66, 11.695], [3.762, 5.299, 19.41], [3.917, 2.269, 16.343], [3.748, 9.96, 14.971], [3.782, 1.091, 17.958], [4.615, 7.339, 11.59], [0.493, 1.299, 19.959]]}, "run_times": ["melt and quench of 2 cells with the learned potential PET-MAD, 64 runs (168 atoms): 2,579 to 6,578 s each on 4 vCPUs (AMD EPYC, Intel Xeon).", "r²SCAN relaxation, 128 runs (168 atoms): 126 to 1,663 s each on 16 vCPUs (AMD EPYC, Intel Xeon).", "HSE06 single point, 4 runs (168 atoms): 616 to 1,709 s each on 16 vCPUs (AMD EPYC, Intel Xeon)."]}